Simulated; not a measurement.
{"film": "amorphous In–Ga–Zn oxide (In:Ga:Zn = 3:1:1)", "defect": "an oxygen vacancy", "method": "Plane-wave PAW DFT in VASP 6.6.1, with the potentials In_d, Ga_d_GW, Zn, O and H, at 450 eV, in a periodic amorphous cell of about 72 metal atoms, made self-consistent at the one k-point (¼, ¼, ¼). Each run begins with a rough one in PBEsol, which in a charged cell gives a BRMIX warning, as it starts from neutral atoms. Every run is a single point at a structure that r²SCAN relaxed in our DFT code, in a cell that a learned potential had quenched. A defect's structure is a minimum from a search about one site. It needn't be the lowest there, nor its charge the stable one. The cell has one defect for about 100 O, and a uniform background cancels any charge. Its O are matched to the perfect film's by the least movement, which also names any vacant site, and a distance from the defect is from the nearest of that site and its H. r²SCAN and LAK are meta-GGAs, and HSE06 is a screened hybrid. A quadrupole coupling, as NMR sees it, is C_Q = eQV_zz/h, where V_zz is the largest principal value in size of the electric field gradient at the nucleus, with the atoms at rest and no spin. η is that tensor's asymmetry, from 0 to 1, and near 1 the sign of C_Q means little. Q is 2.85783 for ²H, −25.58 for ¹⁷O, 772 for ¹¹⁵In, 107 for ⁷¹Ga and 122 for ⁶⁷Zn, in mb (Pyykkö, Mol. Phys. 116, 1328, 2018), the last good to 8%. The cores are frozen, so their polarisation is left out. The atoms described are any H, any hydroxyl's O, the nearest metal to any H on metal and, where electrons are trapped, the nearby metal or pair of metals whose spheres gain most s electrons in r²SCAN. Beside an H, those must also match the metals that hold the electrons in our DFT code. If that leaves no O or no metal, the most changed one is added, which is that within 4 Å whose 1s level the defect moves most, up or down. In, Ga and Zn count as bonded to O within 2.65, 2.35 and 2.5 Å, and to H within 2.45, 2.2 and 2.25, and H to O within 1.3.", "film's_making": "The film is modelled by 8 cubic, periodic and stoichiometric cells of 168 atoms, with no surface and no hydrogen of their own. A learned potential cooled each from a melt, at 10 K/ps from 1,900 to 700 K, at no pressure. r²SCAN relaxed the cells to zero pressure, though a cube keeps a shear stress of about 1 GPa, and aged them: it put a vacancy (neutral, and +2) or a proton at each O, or a hydride beside each metal atom, relaxed, undid that and relaxed again, and kept any form that was over 0.04 eV lower with no O–O or metal–metal bond. A wider search can still find lower ones. A sputtered or ALD film isn't made so, and its structure may differ.", "known_errors": "Against PySCF's r²SCAN with all electrons in 11 small molecules, the gradients at In, Ga and Zn were on average 10 to 12% too small with the usual potentials, and 2 to 4% with semicore ones, which free the next s and p shells. With either they were about 4% too small at O, and 3% too large at H. In four cells of amorphous InGaZnO₄, semicore potentials raised In's by 10%, Ga's by 9% and Zn's by 4%. No value here is corrected for that. In five defects' cells with the usual potentials, a cutoff of 600 eV or four k-points moved an element's in r²SCAN by under 1% on average. No larger cell was tried, and no second code has repeated a film.", "lab_check": "Against seven measured couplings of Zn, Ga and O in crystalline oxides and hydroxides, r²SCAN's median miss was 20%, which misses our bar of 15%, LAK's 20% and HSE06's 18%. r²SCAN's were 20 to 26% too small at three Ga, 43% at the one Zn, and up to 17% too large at three O. With semicore potentials, which we tried afterwards, its median miss was 18%. We found none at In or H, or in a film.", "series": "Quadrupole couplings: oxygen vacancies in amorphous In–Ga–Zn oxide (In:Ga:Zn = 3:1:1)", "cell": {"name": "cell 5, site 117", "atoms_with_no_defect": "In42 Ga14 Zn14 O98", "side_Å": 13.07, "film's_density_g/cm³": 6.27}, "charge": "0", "metals_about_the_vacant_site_in_the_perfect_film": "In3", "atoms_within_4_Å_of_the_defect_or_described_below,_by_their_numbers_in_this_cell,_xyz_in_Å": "the vacant site: 0.00 0.00 0.00; In 3: -1.42 0.71 0.55; In 28: 1.53 1.10 0.12; In 12: 0.74 -1.87 0.04; O 103: -1.75 1.41 -1.50; O 135: 0.79 -1.37 -2.23; O 157: 2.75 -0.69 -0.52; O 70: 1.83 0.80 2.12; O 100: -2.81 -0.88 -0.01; O 98: -0.93 -2.58 1.34; O 123: 0.48 3.10 0.04; O 86: -1.85 0.08 2.54; O 115: 1.66 -2.17 2.00; In 7: -2.88 -0.53 -2.04; O 147: -1.91 2.56 1.68; Zn 56: -1.12 3.31 -1.12; Ga 54: -2.26 -1.65 2.41; In 10: -0.03 0.09 -3.77; O 73: 2.83 2.20 -1.18; Ga 43: 2.70 -1.40 -2.30", "about_this_form": ["In r²SCAN this form's highest filled level lies 0.3 to 0.7 eV under the conduction edge. "], "nuclei": [{"nucleus": "¹⁷O of atom 135", "is": "the most changed O within 4 Å", "neighbours_(and_how_many_O_each_metal_has)": "Ga at 1.91 Å (4 O), Zn at 2.05 Å (4 O), In at 2.27 Å (5 O), In at 2.32 Å (5 O)", "from_the_defect_Å": 2.73, "in_the_perfect_film": "Ga at 1.89 Å (4 O), Zn at 2.03 Å (4 O), In at 2.23 Å (5 O), In at 2.39 Å (6 O)", "moved_from_there_Å": 0.14, "in_the_perfect_film_in_r²SCAN": {"C_Q_MHz": 4.4, "η": 0.28}, "C_Q_MHz": {"r²SCAN": 3.62, "LAK": 3.47, "HSE06": 3.84}, "η": {"r²SCAN": 0.53, "LAK": 0.55, "HSE06": 0.48}}, {"nucleus": "¹¹⁵In of atom 3", "is": "a metal with a share of the trapped electrons", "neighbours": "O at 2.13, 2.19, 2.19 and 2.22 Å; nearest metal In at 3.01 Å", "from_the_defect_Å": 1.68, "in_the_perfect_film": "O at 2.06, 2.10, 2.13, 2.15 and 2.17 Å; nearest metal Zn at 3.11 Å", "moved_from_there_Å": 0.4, "s_electrons_gained_in_r²SCAN": 0.07, "in_the_perfect_film_in_r²SCAN": {"C_Q_MHz": -181, "η": 0.97}, "C_Q_MHz": {"r²SCAN": -173, "LAK": -162, "HSE06": -182}, "η": {"r²SCAN": 0.27, "LAK": 0.18, "HSE06": 0.22}}, {"nucleus": "¹¹⁵In of atom 28", "is": "a metal with a share of the trapped electrons", "neighbours": "O at 2.05, 2.14, 2.26 and 2.26 Å; nearest metal In at 3.01 Å", "from_the_defect_Å": 1.89, "in_the_perfect_film": "O at 2.03, 2.07, 2.10, 2.25 and 2.27 Å; nearest metal In at 3.26 Å", "moved_from_there_Å": 0.18, "s_electrons_gained_in_r²SCAN": 0.07, "in_the_perfect_film_in_r²SCAN": {"C_Q_MHz": -216, "η": 0.66}, "C_Q_MHz": {"r²SCAN": -176, "LAK": -169, "HSE06": -181}, "η": {"r²SCAN": 0.32, "LAK": 0.35, "HSE06": 0.32}}], "other_atoms_within_4_Å": {"columns": "the atom (and its neighbours), its distance from the defect in Å, C_Q in MHz in the perfect film in r²SCAN, the same here in r²SCAN, LAK and HSE06, and η here in r²SCAN", "rows": ["In 12 (5 O, was 6 O) 2.01 -342 182 185 194 0.50", "O 103 (In3Zn) 2.70 4.86 4.16 3.75 4.45 0.21", "O 157 (In3Ga) 2.88 3.65 3.52 3.36 3.63 0.30", "O 70 (In2Zn) 2.91 -5.18 -4.99 -4.62 -5.32 0.89", "O 100 (In3) 2.95 3.10 3.50 3.22 3.71 0.34", "O 98 (In3Ga) 3.06 2.30 -2.06 -1.96 -2.11 0.85", "O 123 (In3Zn) 3.14 1.55 1.61 1.58 1.61 0.53", "O 86 (In2Ga) 3.14 4.52 4.62 4.21 4.88 0.69", "O 115 (In4) 3.39 -1.34 -1.43 -1.37 -1.47 0.73", "In 7 (5 O) 3.57 -197 -204 -202 -214 0.39", "O 147 (In4) 3.61 -1.59 1.56 -1.55 1.62 1.00", "Zn 56 (4 O) 3.67 24.2 27.6 28.1 27.8 0.45", "Ga 54 (4 O) 3.69 21.7 22.8 22.8 23.6 0.94", "In 10 (5 O) 3.77 -213 -229 -227 -243 0.61", "O 73 (In3Zn) 3.77 -2.13 -1.98 -1.88 -2.05 0.60", "Ga 43 (4 O) 3.82 19.0 21.2 21.1 22.0 0.23"]}, "run_times": ["r²SCAN ground state, with core levels and field gradients, in VASP, 2 runs (167 to 168 atoms): 727 to 1,169 s each on 16 vCPUs (AMD EPYC, Intel Xeon).", "LAK ground state, with core levels and field gradients, in VASP (167 atoms): 1,104 s on 16 vCPUs (Intel Xeon).", "HSE06 ground state, with core levels and field gradients, in VASP (167 atoms): 2,856 s on 16 vCPUs (Intel Xeon)."]}